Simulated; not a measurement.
{"material": "amorphous Hf₅₁Al₄₉ oxynitride with 36% N", "nominal_atomic_percent": {"Al": 19.7, "Hf": 20.5, "N": 21.53, "O": 38.27}, "how_its_cells_were_made": "The learned potential PET-MAD-S 1.6 cooled 6 melts of about 102 atoms (starting temperature 4200 to 4400 K) at 93 to 98 K/ps, with its pressure corrected to DFT's, to 45% of their starting temperature, and then to 300 K in a few ps. VASP, in r²SCAN+rVV10 without spin, then relaxed each glass's atoms and volume at 0 K. Springs kept the hot anions from pairing. So fast a quench leaves more disorder than a real glass has, and the composition may really crystallise or unmix.", "cell": "Number 6 of 6. One cell's values scatter about the glass's.", "atoms_in_the_cell": {"Al": 20, "Hf": 21, "N": 22, "O": 39}, "structure": {"method": "A learned potential's quench, last relaxed in r²SCAN+rVV10 by our DFT code.", "cubic_cell_side_angstrom": 10.574, "positions_angstrom": {"Al": [[3.48, 3.58, 6.71], [4.98, 2.37, 9.51], [1.21, 1.36, 7.62], [1.18, 0.89, 3.72], [0.09, 8.75, 7.6], [6.22, 7.03, 3.72], [3.7, 0.76, 7.07], [0.45, 1.99, 0.08], [6.21, 7.07, 6.84], [9.75, 0.86, 5.88], [10.09, 5.91, 9.59], [0.93, 9.71, 1.4], [3.01, 5.98, 4.47], [9.08, 0.61, 8.73], [3.22, 8.5, 6.52], [0.92, 8.71, 4.41], [8.92, 8.42, 2.44], [4.17, 2.18, 4.26], [2.25, 7.43, 9.65], [4.27, 5.88, 2.1]], "Hf": [[3.81, 9.42, 3.42], [2.79, 3.47, 1.77], [6.06, 4.74, 5.25], [5.28, 1.3, 1.74], [6.84, 2.04, 6.58], [6.89, 10.4, 4.31], [7.89, 5.4, 1.81], [5.2, 8.24, 0.73], [1.26, 6.12, 6.81], [9.19, 6.64, 4.75], [7.81, 3.0, 9.93], [1.97, 4.3, 9.49], [4.8, 5.56, 9.24], [0.77, 3.94, 4.42], [0.4, 6.04, 1.99], [6.18, 9.68, 8.13], [9.45, 3.87, 7.29], [8.49, 2.69, 3.26], [3.08, 10.46, 10.32], [8.08, 7.83, 9.78], [7.99, 0.15, 0.66]], "N": [[10.52, 7.59, 3.22], [4.4, 10.05, 1.46], [9.18, 6.45, 0.62], [0.45, 4.94, 8.27], [8.17, 1.5, 5.04], [2.02, 5.07, 3.04], [1.78, 9.84, 3.06], [8.28, 2.11, 8.03], [9.71, 4.84, 3.11], [4.96, 0.62, 3.79], [6.43, 1.49, 10.57], [2.41, 4.76, 5.79], [10.35, 0.02, 7.56], [7.91, 9.89, 9.31], [3.67, 4.79, 0.59], [7.13, 6.59, 5.35], [10.23, 5.15, 5.75], [4.75, 5.77, 3.96], [1.79, 8.95, 10.57], [9.34, 1.44, 10.42], [2.46, 7.66, 5.06], [4.97, 2.96, 5.75]], "O": [[7.15, 4.13, 3.63], [10.43, 7.9, 5.99], [4.87, 8.22, 7.11], [1.83, 8.14, 7.78], [5.99, 3.86, 9.54], [3.95, 7.23, 10.13], [0.06, 2.4, 6.35], [3.72, 3.58, 8.52], [7.95, 7.0, 3.06], [5.99, 6.35, 1.79], [8.72, 4.69, 9.14], [3.77, 1.96, 0.25], [2.37, 2.25, 3.88], [5.72, 8.68, 3.87], [6.36, 6.81, 9.87], [9.9, 7.56, 8.75], [1.02, 3.56, 0.7], [2.81, 5.95, 8.47], [7.31, 7.97, 7.83], [8.14, 3.47, 1.3], [5.38, 5.55, 7.23], [7.35, 1.03, 2.51], [7.35, 8.72, 1.08], [7.61, 3.94, 6.36], [3.82, 7.62, 2.17], [1.07, 2.4, 9.04], [2.59, 0.29, 8.37], [10.49, 2.18, 3.45], [1.16, 6.15, 10.48], [2.59, 2.04, 6.64], [1.45, 0.85, 0.93], [6.59, 10.5, 6.33], [0.36, 10.49, 4.97], [4.55, 2.99, 2.69], [9.72, 9.65, 1.42], [8.45, 9.3, 3.9], [3.47, 10.11, 5.87], [5.18, 1.24, 8.01], [4.84, 9.55, 9.59]]}}, "density": {"method": "The volume that VASP's r²SCAN+rVV10 gave after the learned potential's quench.", "known_error": "It was 4% from the measured density (root mean square) in 45 oxide glasses and dense films.", "g_per_cm3": 7.33}, "thermal_conductivity": {"method": "Calculated by the harmonic theory of Allen and Feldman, in r²SCAN+rVV10 without spin, by our plane-wave PAW DFT code. That relaxed the cell's atoms again at its volume, to 0.003 eV/Å, and found its force constants by perturbation theory, at 500 eV and Γ. They were interpolated to 4×4×4 wavevectors, with the long-ranged forces of the Born charges. A mode's diffusivity sums its couplings to the others by the heat flux, and we gave that sum's delta function a Gaussian's standard deviation of 1.3 meV, which is four spacings of the lower half of the modes. The modes have Bose–Einstein statistics, and the structure is frozen at every temperature. Anharmonicity, the long free paths of sound waves, any electrons' heat and a film's interfaces are left out.", "known_error": "It usually reads low, and it failed its check on films. For about 55 bulk oxide glasses at room temperature, it gave a median 0.8 of the measured value, and 0.65 to 1.1 for eight in ten. About a quarter of those were measured as diffusivities, which we multiplied by our own heat capacities. For 19 oxide and nitride films the median was 0.8 too, but that range was 0.5 to 1.6, and it predicted the changes between one laboratory's films no better than assuming none. In–Zn and In–Ga–Zn oxides read 0.45 to 0.75, and no oxide of Hf or Zr could be checked. Other temperatures are nearly unchecked, and the cold values can be much lower still, as Si₃N₄'s was at 100 K.", "at_300_k_w_per_m_k": 0.85, "along_x_y_and_z_at_300_k_w_per_m_k": [0.776, 0.867, 0.908], "by_temperature_w_per_m_k": {"100 K": 0.353, "150 K": 0.52, "200 K": 0.66, "250 K": 0.769, "300 K": 0.85, "400 K": 0.956, "500 K": 1.02, "600 K": 1.05}}, "dielectric_response": {"method": "Perturbation theory in r²SCAN+rVV10 by our DFT code, on a shifted 2×2×2 mesh, with the ions' part from the harmonic modes at Γ. One soft mode can dominate that part in a cell.", "known_error": "These weren't themselves checked against measurements. In 356 oxide cells both constants were a median 2% above those of a method in VASP, whose static constant erred by about 25% against measured oxides. That one was 1.6 to 1.8 times too high for five of nine films with much La or Zr, and only 0.4 to 0.6 of the four highest measured constants, those of Nb₂O₅, SrTa₂O₆, LaLuO₃ and a bismuth borate.", "electronic_dielectric_constant": 4.66, "static_dielectric_constant": 16.9, "mean_born_charges_e": {"Al": 2.9, "Hf": 4.67, "N": -2.87, "O": -2.38}}, "run_times": ["r²SCAN+rVV10 relaxation, perturbation theory with a field and Allen–Feldman sums in our DFT code (102 atoms): 614 s on 16 vCPUs (AMD EPYC)."]}